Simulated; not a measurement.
{"defect": "interstitial O", "place": "1.5 Å from the electrode's outer plane at interface 1", "stack": "amorphous HfO₂ between TiN(001) electrodes with 5.2 more O per nm²", "series": ["Interstitial O, in a stack of amorphous HfO₂ between TiN(001) electrodes with 5.2 more O per nm², by its depth", "Interstitial O at the interface, for amorphous HfO₂ between electrodes, by the electrode", "Interstitials at interface 1, in a stack of amorphous HfO₂ between TiN(001) electrodes with 5.2 more O per nm², by the element"], "model": "The clean cell has 301 atoms and an area of 116 Å², with sides of 10.8 and 10.8 Å. It repeats the electrode and the oxide with no vacuum, so it's a shorted capacitor with two interfaces, whose outer planes of metal are 20.0 Å apart. The electrode is 5 atomic planes of rock-salt TiN(001). It has r²SCAN's lattice. The oxide has 6 O atoms beyond its formula for each interface. So thin a glass lies partly in layers along the electrodes. In r²SCAN this glass's bands lie about 0.3 eV higher in its middle than near its faces, which a charged defect feels, and which the given edges average out. The learned potential PET-MAD melted the oxide and cooled it over 19 ps to its bulk's density, with springs that kept the electrode whole and the layers from mixing. r²SCAN took the lowest of 3 such stacks, tried 14 local disturbances on it (none of the last round lowered it by over 0.06 eV), and relaxed its atoms and period. It is one model, and a real interface has many structures. A barrier comes from a straight line through the oxide's inner potentials, extended towards the metal, though in a glass they can bend. ", "method": "Plane-wave PAW DFT, with waves that fade out about a cutoff of 510 eV and end at 561, a shifted 2×2×1 k-mesh and 0.2 eV of Gaussian smearing, extrapolated to none. The meta-GGA r²SCAN relaxed all the atoms. The screened hybrid HSE06, the meta-GGA LAK and the GGA PBEsol are single points on its structures. Each functional's last run had a search for lower electronic states, and a free spin unless a note says otherwise. A hybrid gives the oxide the widest gap of these, and is the least suited to the metal. The learned potential PET-MAD tried it in 14 voids of this region, and relaxed 29 more starts around the best. r²SCAN relaxed 4 of the resulting forms. Before r²SCAN's lowest form was chosen, another learned potential relaxed 64 distortions of the best so far, and r²SCAN relaxed 3 of the new forms that it gave. The lattice is the clean stack's. Every formation energy includes r²SCAN's step to a 4×4×1 mesh, which is −0.01 eV. The oxide's band edges are its bulk's in the same functional, lined up by the potential at its inner atoms. A glass's lie in the tails of its bands. The cell is neutral, so any charge on the defect comes from the electrodes, whose Fermi level sets it. Every value is for this cell's 8.6 × 10¹³ defects per cm², with no correction to a lone defect. Inside the oxide that density favours smaller charges, lowers a positive defect's levels and raises a negative one's. No value has vibrations or temperature.", "known_errors": "Against 10 measured barriers for electrons, in stacks with stoichiometric interfaces, HSE06 was 1.34 eV off on average (42% of their size), mostly too low. That failed our check, as it did no better between like cases than predicting no change. Against 8 measured barriers for electrons, in stacks with oxidised interfaces, HSE06 was 0.80 eV off on average (25% of their size), mostly too low. That failed our check, as it did no better between like cases than predicting no change. A defect's shift of the barrier had the measured sign in 9 of 9 cases in HSE06, as a median over sites, though 7 of those medians were under 0.1 eV. No formation energy or size of a shift was checked. Where this model's barriers differ from a real gate's, a defect inside the oxide can take another charge there, and its energy differs by about its charge times that. In r²SCAN, doubling the cell's area (at one k-point) lowered the formation energies of charged defects inside the oxide by 0.07 to 0.21 eV in HfO₂ (four cases, averaging 3.5% of their mean size) and by 0.4 to 0.5 eV in SiO₂ (three, 23%). It moved two in amorphous Al₂O₃ by −0.1 and +0.7 eV, the second of which had rebuilt the small cell's glass, and two at an interface by up to 0.06 eV. A harder search, from other random starts, agreed within 0.02 eV in 22 of 23 sampled cases, and lowered one O vacancy in a glass by 1.4 eV (23%). Both used only PET-MAD. Further starts from another learned potential lowered 5 of 50 cases by over 0.1 eV, by a median of 0.4 eV (19%) and up to 4.8, and the method says whether this case had those. No search annealed, so a lower form can still be missed, above all in a glass.", "notes": ["In r²SCAN Ti124 has left its site, in the electrode's outer plane at interface 1, for a place 2.4 Å away and 2.0 Å from the electrode's outer plane at interface 1. So the values are of the defect together with that rearrangement.", "In r²SCAN the bonding also changed over 5 Å from the defect (O152–Hf256, Hf159–O175, O152–Hf218 and Hf211–O253), which is particular to this model, and the bands' shifts include that dipole.", "The barrier's shift is this form's, and not the defect's in general. In r²SCAN another form, in which no atom has left its site, is 0.40 eV higher, and at this cell's density shifts it by +0.13 eV instead of −0.08."], "conventions": "A formation energy exchanges atoms with O₂ molecules. Edges and peaks count from the Fermi level, and the near atoms' places from the defect, with z rising through the oxide from interface 1 to 2. The barrier runs from the Fermi level to the oxide's conduction edge. The bands' shift fades towards a far electrode because the two are shorted. The barrier's shift follows that of the bands back to the nearer interface, and a positive one raises the electrode's effective work function. A peak is one in the density of Kohn–Sham states on the oxide's atoms near the defect, between −5 and +2.8 eV, and isn't a charge transition level. An orbital of both spins that lay wholly on those atoms would count as two states.", "formation_energy_eV": {"HSE06": -1.55, "r²SCAN": -1.84, "PBEsol": -1.51}, "shift_of_that_barrier_eV": {"HSE06": -0.11, "LAK": -0.08, "r²SCAN": -0.08, "PBEsol": -0.05}, "agreement_of_the_functionals": {"formation_energy": "the same sign in all, with a spread of 0.33 eV, or 20% of its mean size", "shift_of_the_barrier": "the same sign in all, with a spread of 0.06 eV, or 75% of its mean size"}, "relaxed_structure": {"r²SCAN": {"bonds_angstrom": {"O302": {"Ti124": 1.87, "Ti128": 1.9}}, "new_bonds_between_host_atoms_angstrom": {"Ti124–O188": 2.05, "Ti124–O216": 1.84, "Ti124–O287": 2.49, "O152–Hf256": 2.51, "Hf159–O175": 2.71, "Hf176–O223": 2.5, "Hf176–O292": 2.11}, "broken_bonds_angstrom": {"N90–Ti124": 4.56, "N112–Ti124": 4.39, "N113–Ti124": 3.44, "N120–Ti124": 3.81, "Hf134–O219": 2.94, "O152–Hf218": 3.17, "Hf176–O216": 3.4, "Hf211–O253": 2.85}, "largest_move_of_a_host_atom_angstrom": {"within 5 Å": 2.41, "beyond": 0.47}, "near_atoms_angstrom": {"O302": [0.0, 0.0, 0.0], "Ti124": [-0.86, 1.57, 0.54], "Ti128": [-1.08, -0.86, -1.31], "Hf201": [0.04, -1.27, 1.66], "N120": [1.28, -0.52, -1.82], "O192": [-1.71, -1.56, 0.6], "O216": [-0.97, 0.66, 2.13], "O132": [0.71, 2.28, 0.93], "N121": [-1.58, 1.33, -1.56], "O230": [1.56, 0.39], "O268": [1.82, -0.72, 2.5], "Ti110": [1.56, -2.39, -1.56], "O291": [3.26, 0.09, 0.37], "N108": [-0.59, -2.79, -1.7], "Ti123": [3.11, 0.2, -1.49], "O287": [-3.35, 1.35, 0.59], "N127": [-3.11, -1.17, -1.65]}}}, "other_minima_without_the_electronic_search": {"r²SCAN": [{"eV_higher": 0.39, "bonded_to": "two Ti and one Hf"}, {"eV_higher": 0.68, "bonded_to": "two Ti and one Hf"}, {"eV_higher": 1.16, "bonded_to": "two Ti and one Hf"}, {"eV_higher": 1.2, "bonded_to": "two Ti and one Hf"}]}, "electrons": {"HSE06": {"those_edges_as_the_layer_of_defects_shifts_them_eV": {"valence": -2.91, "conduction": 2.65}, "peaks_that_it_adds_in_that_gap": [{"eV": -2.55, "state": "filled", "states_on_the_near_atoms": 0.6, "mostly_on": ["O302", "O192"]}], "bader_electrons_gained_by_the_electrode": -1.57, "bader_charges": {"O302": -1.18, "Ti124": 2.33, "Ti128": 2.17, "Hf201": 2.74}, "their_changes_from_the_clean_stack": {"Ti124": 0.2, "Ti128": 0.05, "Hf201": 0.02}, "spin_on_the_near_atoms_muB": 0.0, "shift_of_the_oxide's_bands_eV_by_distance_from_that_interface": {"4 Å": -0.12, "7 Å": -0.09, "10 Å": -0.06, "13 Å": -0.03, "16 Å": 0.01}}, "LAK": {"those_edges_as_the_layer_of_defects_shifts_them_eV": {"valence": -2.25, "conduction": 2.33}, "peaks_that_it_adds_in_that_gap": [{"eV": -2.04, "state": "filled", "states_on_the_near_atoms": 0.8, "mostly_on": ["O302", "O192"]}], "bader_electrons_gained_by_the_electrode": -1.54, "bader_charges": {"O302": -1.17, "Ti124": 2.31, "Hf201": 2.75}, "their_changes_from_the_clean_stack": {"Ti124": 0.18, "Ti128": 0.04, "Hf201": 0.03}, "spin_on_the_near_atoms_muB": 0.0, "shift_of_the_oxide's_bands_eV_by_distance_from_that_interface": {"4 Å": -0.1, "7 Å": -0.07, "10 Å": -0.04, "13 Å": -0.02, "16 Å": 0.01}}, "r²SCAN": {"those_edges_as_the_layer_of_defects_shifts_them_eV": {"valence": -2.16, "conduction": 2.28}, "peaks_that_it_adds_in_that_gap": [{"eV": -1.95, "state": "filled", "states_on_the_near_atoms": 0.8, "mostly_on": ["O302", "O192"]}], "bader_electrons_gained_by_the_electrode": -1.51, "bader_charges": {"O302": -1.14, "Ti124": 2.26, "Ti128": 2.1, "Hf201": 2.7}, "their_changes_from_the_clean_stack": {"Ti124": 0.19, "Ti128": 0.04, "Hf201": 0.03}, "spin_on_the_near_atoms_muB": 0.0, "shift_of_the_oxide's_bands_eV_by_distance_from_that_interface": {"4 Å": -0.1, "7 Å": -0.07, "10 Å": -0.04, "13 Å": -0.02, "16 Å": 0.01}}, "PBEsol": {"those_edges_as_the_layer_of_defects_shifts_them_eV": {"valence": -1.89, "conduction": 2.0}, "peaks_that_it_adds_in_that_gap": [{"eV": -1.75, "state": "filled", "states_on_the_near_atoms": 1.0, "mostly_on": ["O302", "O192"]}], "bader_electrons_gained_by_the_electrode": -1.46, "bader_charges": {"O302": -1.09, "Ti128": 1.99, "Hf201": 2.58}, "their_changes_from_the_clean_stack": {"Ti124": 0.19, "Ti128": 0.04, "Hf201": 0.02}, "spin_on_the_near_atoms_muB": 0.0, "shift_of_the_oxide's_bands_eV_by_distance_from_that_interface": {"4 Å": -0.08, "7 Å": -0.05, "10 Å": -0.03, "13 Å": -0.01, "16 Å": 0.02}}}, "run_times": ["survey of an interstitial's places with the learned potential PET-MAD (302 atoms): 164 s on 16 vCPUs (Intel Xeon).", "search of the defect's forms with the learned potential PET-MAD (302 atoms): 295 s on 16 vCPUs (Intel Xeon).", "relaxation with r²SCAN, 9 runs (301 to 302 atoms): 154 to 870 s each on 16 vCPUs (AMD EPYC, Intel Xeon).", "single point with r²SCAN, 4 runs (301 to 302 atoms): 286 to 1,253 s each on 32 vCPUs (AMD EPYC).", "relaxations with a learned potential, and not DFT (302 atoms): 16 s on one shared H100.", "single point with HSE06, 2 runs (301 to 302 atoms): 254 to 268 s each on one H200.", "single point with LAK, 2 runs (301 to 302 atoms): 704 to 1,532 s each on 32 vCPUs (AMD EPYC, Intel Xeon).", "single point with PBEsol, 2 runs (301 to 302 atoms): 631 to 1,056 s each on 32 vCPUs (AMD EPYC)."]}